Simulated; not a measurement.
{"formula": "Sr(VO)2(AsO4)2", "space_group": "P2_12_12_1", "property": "band gap", "method": {"name": "HSE06, without phonons or spin–orbit coupling", "program": "dft", "known_error": "In our tests on seven magnetic oxides of Ti or V, HSE06's gap was 0.9 to 2.2 eV wider than the measured one."}, "notes": ["Excitations within a partly filled d shell can absorb light far below this gap.", "Coordinates of k are in the reciprocal axes of the conventional cell.", "The remaining notes are on the crystal's structure and ground state.", "r²SCAN+U can choose the wrong magnetic order, or give one to a crystal that really has none.", "A U can give moments to a compound with one d electron that really has none, as it does the metal SrVO₃, and VO₂, whose ions really pair."], "caution": "The crystal's structure or ground state is in some doubt; see the notes after the results.", "structure": {"cell": {"a": 4.909, "b": 12.552, "c": 12.735}, "sites": [["Sr", "4a", 0.2424, 0.0056, 0.2674], ["V", "4a", 0.004, 0.8473, 0.0066], ["V", "4a", 0.2241, 0.2427, 0.0971], ["As", "4a", 0.0447, 0.4675, 0.9983], ["As", "4a", 0.2371, 0.2619, 0.7193], ["O", "4a", 0.0197, 0.1868, 0.223], ["O", "4a", 0.0216, 0.2018, 0.8029], ["O", "4a", 0.0186, 0.7132, 0.4892], ["O", "4a", 0.095, 0.3943, 0.1096], ["O", "4a", 0.0912, 0.8988, 0.6042], ["O", "4a", 0.1032, 0.3653, 0.6506], ["O", "4a", 0.1712, 0.8463, 0.1465], ["O", "4a", 0.1701, 0.4802, 0.4475], ["O", "4a", 0.1777, 0.0583, 0.4554], ["O", "4a", 0.2405, 0.7311, 0.968]], "relaxed_in": "r²SCAN+U (U = 1 eV on V)", "starting_structure": "a calculated one from the Materials Project"}, "values": {"band_gap_eV": 2.94, "gap_type": "direct", "valence_top_at": "zone-boundary point k = (0, 0.5, 0)", "conduction_bottom_at": "zone-boundary point k = (0, 0.5, 0)", "least_direct_gap_eV": 2.94, "sizes_of_the_largest_moments_within_atomic_spheres_μB": {"V": 0.75, "O": 0.11}}, "ground_state": {"method": "r²SCAN+U", "program": "dft", "energy_above_hull_meV_per_atom": 0, "band_gap_eV": 1.41, "magnetic_order": "antiferromagnetic", "kind_of_order_is_decided_in_this_method": false}, "notes_on_the_results": {"notes": ["The remaining notes are on the crystal's structure and ground state.", "The magnetic order is undecided, since the lowest states are too close to rank with confidence.", "The gap depends on the order: in r²SCAN+U and on the same k-points, another state, with a net moment of 2.0 μB per formula unit, has a gap that is 0.07 eV narrower."]}, "run_times": {"this_property": ["HSE06 single point with band energies (60 atoms, 8 k-points, bands at 4 k-points, spin-polarised): 3.4 min on 32 vCPUs (AMD EPYC)."]}}